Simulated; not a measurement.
{"formula": "Cu6SnWSe8", "space_group": "F-43m", "property": "self-trapping of a carrier as a small polaron", "of": {"carrier": "hole"}, "method": {"name": "r²SCAN supercell at one k-point, searched from several distortions in PBEsol, with the carrier's self-interaction avoided by taking its energy from an orbital of the distorted, neutral cell and its forces from a run with a twentieth of it", "program": "VASP 6.6.1, with our DFT code for the permittivities", "known_error": "In 34 cases in oxides and halides, of which only three were free holes, it agreed with measurement on whether a carrier traps itself."}, "notes": ["A starting distortion around a single atom was calculated for Cu and Se, and for no other element.", "Only a few of the crystal's bonds and sites were distorted, so a trap elsewhere isn't ruled out.", "The values leave out spin–orbit coupling.", "The remaining notes are on the crystal's structure and ground state.", "r²SCAN puts Cu's and Ag's filled d levels too high, so such a compound's gap is typically 0.6 to 1.1 eV too narrow, and can close."], "caution": "The crystal's structure or ground state is in some doubt; see the notes after the results.", "values": {"trapping_energy_eV": 0.0}, "structure": {"cell": {"a": 11.293}, "sites": [["Cu", "24f", 0.2468, 0, 0], ["Sn", "4c", 0.25, 0.25, 0.25], ["W", "4a", 0, 0, 0], ["Se", "16e", 0.3816, 0.3816, 0.3816], ["Se", "16e", 0.8775, 0.8775, 0.8775]], "relaxed_in": "r²SCAN", "starting_structure": "a calculated one from the Open Quantum Materials Database"}, "ground_state": {"method": "r²SCAN", "program": "our DFT code", "energy_above_hull_meV_per_atom": 0, "magnetic_order": "none"}, "notes_on_the_results": {"notes": ["The supercell has 64 atoms, and its images lie 11.3 Å apart. In that cell, at one mean-value k-point, away from Γ, VASP relaxed six starting distortions with PBEsol, in which none bound the hole, and then the likeliest of them with r²SCAN. In r²SCAN, at that k-point, the undistorted cell's highest filled orbital is 58% on Cu, 35% on Se and 5% on W, counting only what lies within spheres about the atoms.", "No self-trapped hole was found. From the likeliest starting structure it spread too far to count as localised in both functionals, even when the forces that it exerts on the atoms were artificially increased. So the trapping energy is given as 0. A large polaron, wider than the cell, isn't ruled out.", "The remaining notes are on the crystal's structure and ground state.", "The ground state's band edges weren't searched for again with spin–orbit coupling, so its gap with that may be too wide."]}, "run_times": {"this_property": ["Our DFT code, r²SCAN single point (16 atoms, 3×3×3 k-mesh): 7 s on 4 vCPUs (AMD EPYC).", "Our DFT code, r²SCAN DFPT permittivity and Born charges with their ground state (16 atoms, 3×3×3 k-mesh): 2.1 min on 16 vCPUs (AMD EPYC).", "Our DFT code, r²SCAN DFPT Γ-point phonons with their ground state (16 atoms, 3×3×3 k-mesh): 19 min on 16 vCPUs (AMD EPYC)."]}}